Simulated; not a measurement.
{"formula": "HfRhSi", "space_group": "Pnma", "property": "relaxed structure and formation energy", "method": {"name": "r²SCAN", "program": "dft", "known_error": "On alloys and other crystals with few anions or none in our tests, it missed measured formation enthalpies by 0.05 eV per atom and volumes by 1.5% on average. Its competing phases and elements may have used one too. Put on one zero, their energies agreed within 0.13 meV per atom in nine of ten, but about one magnetic run in fifty ended in another state."}, "notes": ["A learned potential took the relaxation's first steps, and DFT finished it. No distortion of lower symmetry was looked for, except any that an order of spins or orbitals brings, so the crystal may be unstable against one.", "The values with spin–orbit coupling rest on a further run, with no atom moved. All the others leave it out.", "The hull is built from a list of measured and predicted phases of these elements, in the same method. Most of those were relaxed by a learned potential and then loosely by DFT, which in a few left the potential's cell as it was.", "In our tests the cohesive energies of 22 transition metals missed by 0.4 eV per atom on average, and a compound carries its elements' errors in proportion.", "The states at the Fermi level are averaged over about 0.1 eV.", "The formation energy is relative to hcp Hf, fcc Rh and diamond Si."], "structure": {"cell": {"a": 6.491, "b": 3.899, "c": 7.407}, "sites": [["Hf", "4c", 0.0198, 0.25, 0.1854], ["Rh", "4c", 0.1489, 0.25, 0.5663], ["Si", "4c", 0.2738, 0.25, 0.8835]], "relaxed_in": "r²SCAN", "before_relaxation": {"source": "a calculated one from the Materials Project", "space_group": "Pnma", "cell": {"a": 6.482, "b": 3.897, "c": 7.402}, "sites": [["Hf", "4c", 0.02, 0.25, 0.1855], ["Rh", "4c", 0.1493, 0.25, 0.5667], ["Si", "4c", 0.2736, 0.25, 0.8837]]}}, "values": {"formation_energy_eV_per_atom": -1.12, "energy_above_hull_meV_per_atom": 0, "cohesive_energy_eV_per_atom": 6.61, "band_gap_eV": 0.0, "states_at_fermi_level_per_eV_per_atom": 0.64, "unenhanced_sommerfeld_coefficient_mJ_per_K2_per_mol_of_atoms": 1.51, "density_g_per_cm3": 10.97, "volume_Å3_per_atom": 15.62, "magnetic_order": "none", "formation_energy_with_spin_orbit_eV_per_atom": -1.121, "band_gap_with_spin_orbit_eV": 0.0, "states_at_fermi_level_with_spin_orbit_per_eV_per_atom": 0.64, "dimensions_of_bonding": 3, "is_polar": false, "nearest_neighbours_Å": {"Rh–Si": 2.43, "Hf–Si": 2.77}, "neighbours": {"Hf": "5 Si (2 at 2.77 and 3 at 2.78 Å), 6 Rh at 2.90 to 3.05 Å and 4 Hf at 3.38 Å", "Rh": "4 Si (2 at 2.43, 1 at 2.46 and 1 at 2.49 Å), 6 Hf at 2.90 to 3.05 Å and 2 Rh at 2.92 Å [distorted cuboctahedron]", "Si": "4 Rh (2 at 2.43, 1 at 2.46 and 1 at 2.49 Å) and 5 Hf (2 at 2.77 and 3 at 2.78 Å)"}, "shortest_distances_of_other_pairs_Å": {"Si–Si": 3.8}, "lowest_mixture_of_other_formulas": [{"formula": "Hf3Rh2Si3", "space_group": "Cmcm", "share_of_atoms": 0.533, "formation_energy_eV_per_atom": -1.041, "structure_is_by_analogy": true}, {"formula": "Hf2Rh3Si2", "space_group": "Pbam", "share_of_atoms": 0.467, "formation_energy_eV_per_atom": -1.082, "structure_is_from": "our own calculations"}], "energy_above_that_mixture_meV_per_atom": -60}, "notes_on_the_results": {"notes": ["Learned potentials relaxed some other structures of this formula and put them higher, and DFT didn't calculate them. The nearest is in space group P-62c, and is estimated to lie about 165 meV per atom higher.", "The relaxed crystal is itself among the listed phases, one from the Materials Project, and the Materials Project or the COD lists a sample in its space group.", "No lower state came from starting with parallel or opposed spins."]}, "run_times": {"relaxation_and_ground_state": ["r²SCAN single point, 9 runs (12 atoms): from 10 s (168 k-points, light settings) to 51 s (168 k-points, spin-polarised, light settings) on 4 vCPUs (AMD EPYC), summing to 4.3 min.", "r²SCAN single point, 3 runs (spin-polarised, light settings): from 9 s (12 atoms, 168 k-points) to 27 s (24 atoms, 96 k-points) on 16 vCPUs (AMD EPYC), summing to 59 s.", "r²SCAN relaxation (12 atoms, 224 k-points, 5 steps): 13 s on 16 vCPUs (AMD EPYC).", "r²SCAN single point with band energies (12 atoms, 240 k-points, bands at 220 k-points): 11 s on 16 vCPUs (AMD EPYC).", "r²SCAN single point with density of states (12 atoms, 108 k-points, 864-point k-mesh for the density of states): 11 s on 16 vCPUs (AMD EPYC).", "r²SCAN+SOC single point with density of states (12 atoms, 108 k-points, 864-point k-mesh for the density of states): 36 s on 16 vCPUs (AMD EPYC).", "Together these used 52 vCPU-minutes."]}}